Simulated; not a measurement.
{"formula": "Mo2AlB2", "space_group": "P4/mbm", "property": "orbital make-up of the electronic states", "method": {"name": "r²SCAN, with Löwdin's projections of the states", "program": "our DFT code", "known_error": "In our tests on 61 crystals, our DFT code and VASP agreed within 0.05 eV on a centre and 1 point on a share nine times in ten, but another choice of orbitals often changes a share by 10 to 60% of itself, and typically moves a centre by 0.1 eV, or by 0.3 for an early metal's d and 0.7 for a metal's p."}, "notes": ["Our DFT code projects the states on free atoms' orbitals, made orthogonal by Löwdin's method, and our own script averages over energy, so counts and shares are approximate.", "A shell's centre is the mean energy of the middle 80% of its filled states, over all its element's atoms, and its marks are the means around their 10% and 90% points. Its count includes its share of the bonds, so a formally empty shell has one too.", "Energies are from the Fermi level, and states are counted down to −17 eV. A shell may have gaps between its marks, so its centre is a mean and needn't be a level. Weight in a distant band can pull a mark far out, and the centre too.", "Densities of states are of both spins, and are converged to about 5%, except beside narrow peaks and in dips. Those at the Fermi level are averaged over about 0.1 eV, so beside a steep edge they take in its tail.", "The rest of the states lies in shells that aren't named, such as most elements' outer s, or in no orbital, as between the atoms. Most metals' empty p shells aren't projected on, so their neighbours' counts and shares take in part of that weight."], "structure": {"cell": {"a": 5.852, "c": 3.159}, "sites": [["Mo", "4g", 0.1744, 0.6744, 0], ["Al", "2b", 0, 0, 0.5], ["B", "4h", 0.3883, 0.8883, 0.5]], "relaxed_in": "r²SCAN", "starting_structure": "a calculated one from the Alexandria database"}, "values": {"filled_shells": {"Mo 4d": {"electrons_per_atom": 5.3, "centre_eV": -2.91, "lower_mark_eV": -7.0, "upper_mark_eV": -0.4}, "Al 3p": {"electrons_per_atom": 1.8, "centre_eV": -4.72, "lower_mark_eV": -9.5, "upper_mark_eV": -1.6}, "B 2p": {"electrons_per_atom": 2.5, "centre_eV": -4.42, "lower_mark_eV": -8.2, "upper_mark_eV": -1.8}}, "states_at_the_fermi_level_per_eV_per_atom": 0.45, "mean_states_per_eV_per_atom_in_ranges_from_the_fermi_level": {"−1.5 to 0 eV": 0.59, "−0.3 to 0 eV": 0.63, "0 to 0.3 eV": 0.29, "0 to 1.5 eV": 0.18}, "shares_at_the_fermi_level_percent": {"Mo 4d": 82, "B 2p": 8, "Al 3p": 6, "the rest": 5}, "states_at_the_fermi_level_per_eV_per_atom_of_its_element": {"Mo 4d": 0.92, "Al 3p": 0.12, "B 2p": 0.089}}, "ground_state": {"method": "r²SCAN", "program": "our DFT code", "energy_above_hull_meV_per_atom": 0, "magnetic_order": "none"}, "notes_on_the_results": {"notes": ["Within 1.5 eV of the Fermi level the density of states, per eV and atom and averaged over about 0.1 eV, is highest (0.79) at −0.65 eV. It stays above half of that from −1.28 to +0.08 eV. Within 1.5 eV of the Fermi level it is lowest (0.12) at +0.50 eV."]}, "run_times": {"this_property": ["Our DFT code, r²SCAN single point with density of states (10 atoms, 396 k-points, 2,541-point k-mesh for the density of states): 9 s on 16 vCPUs (AMD EPYC)."]}}